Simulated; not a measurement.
{"material": "amorphous Si₇₅B₂₅ oxynitride with 65% N", "nominal_atomic_percent": {"B": 10.35, "N": 38.09, "O": 20.51, "Si": 31.05}, "how_its_cells_were_made": "The learned potential PET-MAD-S 1.6 cooled 6 melts of about 100 atoms (starting temperature 3900 to 4200 K) at 110 to 120 K/ps, with its pressure corrected to DFT's, to 45% of their starting temperature, and then to 300 K in a few ps. VASP, in r²SCAN+rVV10 without spin, then relaxed each glass's atoms and volume at 0 K. Springs kept the hot anions from pairing. So fast a quench leaves more disorder than a real glass has, and the composition may really crystallise or unmix.", "cell": "Number 5 of 6. One cell's values scatter about the glass's.", "atoms_in_the_cell": {"B": 11, "N": 37, "O": 21, "Si": 30}, "structure": {"method": "A learned potential's quench, last relaxed in r²SCAN+rVV10 by our DFT code.", "cubic_cell_side_angstrom": 10.494, "positions_angstrom": {"B": [[7.29, 3.33, 10.19], [9.44, 1.92, 3.04], [0.72, 8.13, 9.31], [5.05, 3.22, 9.58], [6.35, 4.88, 1.95], [5.85, 6.61, 1.57], [10.44, 1.19, 6.75], [0.26, 4.98, 0.09], [1.57, 7.75, 5.31], [9.94, 6.75, 1.7], [1.76, 6.07, 1.66]], "N": [[7.19, 9.21, 3.89], [4.16, 2.16, 9.31], [4.27, 4.59, 4.42], [6.91, 6.45, 4.45], [6.9, 5.85, 0.98], [9.67, 5.65, 0.76], [5.02, 5.97, 6.55], [1.78, 8.83, 4.28], [8.61, 6.32, 6.83], [8.56, 10.07, 1.95], [5.77, 7.97, 2.01], [7.05, 4.16, 5.36], [10.43, 1.18, 0.33], [1.67, 5.34, 0.38], [3.21, 8.97, 1.81], [0.55, 4.85, 7.08], [5.45, 0.24, 2.56], [0.0, 2.6, 6.46], [0.22, 0.04, 5.95], [5.59, 2.19, 4.59], [2.59, 6.67, 5.41], [8.05, 1.7, 3.6], [0.79, 7.09, 1.99], [2.05, 8.01, 9.93], [9.69, 9.02, 4.33], [0.45, 7.66, 6.18], [0.07, 0.94, 3.17], [2.29, 0.21, 10.13], [3.73, 3.37, 6.72], [5.01, 9.85, 10.2], [10.06, 0.96, 8.18], [10.39, 3.79, 9.75], [2.73, 6.25, 2.75], [10.49, 9.34, 9.36], [0.45, 6.81, 8.77], [3.3, 0.52, 7.69], [8.7, 8.94, 7.28]], "O": [[3.9, 8.52, 6.97], [9.66, 2.91, 2.09], [5.16, 5.56, 2.21], [8.85, 7.36, 2.3], [1.74, 2.59, 8.43], [0.76, 9.48, 1.49], [4.54, 10.31, 5.21], [7.71, 10.12, 9.39], [4.77, 7.82, 4.58], [6.39, 8.02, 8.33], [6.0, 3.08, 0.05], [5.09, 4.36, 8.82], [8.34, 7.03, 9.39], [8.15, 2.38, 0.1], [7.75, 4.45, 9.53], [1.59, 4.27, 4.52], [3.02, 5.73, 8.39], [6.87, 3.86, 2.65], [9.57, 4.85, 4.79], [5.76, 10.34, 7.61], [3.26, 1.81, 4.24]], "Si": [[10.41, 6.4, 7.23], [4.36, 10.07, 6.79], [3.21, 2.21, 7.86], [2.77, 5.42, 4.22], [0.33, 4.07, 5.56], [0.49, 10.17, 4.28], [4.89, 9.37, 1.51], [9.11, 10.0, 8.56], [2.15, 7.94, 2.84], [6.17, 7.88, 3.77], [4.66, 0.89, 4.0], [5.72, 5.29, 5.1], [7.89, 7.49, 7.89], [4.11, 3.02, 5.04], [6.97, 2.99, 4.06], [8.17, 5.77, 10.39], [3.83, 0.48, 9.46], [2.13, 9.28, 0.56], [1.99, 6.35, 9.49], [8.65, 8.75, 3.09], [8.16, 5.52, 5.34], [0.37, 3.43, 8.06], [4.07, 7.29, 5.96], [7.26, 0.21, 2.97], [9.71, 2.68, 0.42], [9.85, 8.98, 6.02], [6.23, 9.54, 8.96], [4.18, 4.89, 7.6], [0.7, 0.47, 9.48], [10.16, 0.17, 1.65]]}}, "density": {"method": "The volume that VASP's r²SCAN+rVV10 gave after the learned potential's quench.", "known_error": "It was 4% from the measured density (root mean square) in 45 oxide glasses and dense films.", "g_per_cm3": 2.61}, "thermal_conductivity": {"method": "Calculated by the harmonic theory of Allen and Feldman, in r²SCAN+rVV10 without spin, by our plane-wave PAW DFT code. That relaxed the cell's atoms again at its volume, to 0.003 eV/Å, and found its force constants by perturbation theory, at 500 eV and Γ. They were interpolated to 4×4×4 wavevectors, with the long-ranged forces of the Born charges. A mode's diffusivity sums its couplings to the others by the heat flux, and we gave that sum's delta function a Gaussian's standard deviation of 2 meV, which is four spacings of the lower half of the modes. The modes have Bose–Einstein statistics, and the structure is frozen at every temperature. Anharmonicity, the long free paths of sound waves, any electrons' heat and a film's interfaces are left out.", "known_error": "It usually reads low, and it failed its check on films. For about 55 bulk oxide glasses at room temperature, it gave a median 0.8 of the measured value, and 0.65 to 1.1 for eight in ten. About a quarter of those were measured as diffusivities, which we multiplied by our own heat capacities. For 19 oxide and nitride films the median was 0.8 too, but that range was 0.5 to 1.6, and it predicted the changes between one laboratory's films no better than assuming none. In–Zn and In–Ga–Zn oxides read 0.45 to 0.75, and no oxide of Hf or Zr could be checked. Other temperatures are nearly unchecked, and the cold values can be much lower still, as Si₃N₄'s was at 100 K.", "cautions": ["Some of these results are doubtful; see the notes after them."], "at_300_k_w_per_m_k": 1.05, "along_x_y_and_z_at_300_k_w_per_m_k": [1.03, 1.15, 0.989], "by_temperature_w_per_m_k": {"100 K": 0.403, "150 K": 0.63, "200 K": 0.809, "250 K": 0.948, "300 K": 1.05, "400 K": 1.2, "500 K": 1.3, "600 K": 1.36}, "notes_on_the_results": {"cautions": ["In this cell, halving or doubling the Gaussian changes the value at 100 K by 11%."]}}, "dielectric_response": {"method": "Perturbation theory in r²SCAN+rVV10 by our DFT code, on a shifted 2×2×2 mesh, with the ions' part from the harmonic modes at Γ. One soft mode can dominate that part in a cell.", "known_error": "These weren't themselves checked against measurements. In 356 oxide cells both constants were a median 2% above those of a method in VASP, whose static constant erred by about 25% against measured oxides. That one was 1.6 to 1.8 times too high for five of nine films with much La or Zr, and only 0.4 to 0.6 of the four highest measured constants, those of Nb₂O₅, SrTa₂O₆, LaLuO₃ and a bismuth borate.", "electronic_dielectric_constant": 3.26, "static_dielectric_constant": 6.04, "mean_born_charges_e": {"B": 2.06, "N": -2.18, "O": -1.84, "Si": 3.22}}, "run_times": ["r²SCAN+rVV10 relaxation, perturbation theory with a field and Allen–Feldman sums in our DFT code (99 atoms): 316 s on 16 vCPUs (AMD EPYC)."]}